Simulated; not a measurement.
{"formula": "Mg5Ag4Au", "space_group": "P4/mmm", "property": "relaxed structure and formation energy", "method": {"name": "r²SCAN", "program": "dft", "known_error": "On alloys and other crystals with few anions or none in our tests, it missed measured formation enthalpies by 0.05 eV per atom and volumes by 1.5% on average. Its competing phases and elements may have used any of our builds. Put on one zero, their energies agreed within 0.13 meV per atom in nine of ten, but about one magnetic run in fifty ended in another state."}, "notes": ["A learned potential took the relaxation's first steps, and DFT finished it. No distortion of lower symmetry was looked for, except any that an order of spins or orbitals brings, so the crystal may be unstable against one.", "The values with spin–orbit coupling rest on a further run, with no atom moved. All the others leave it out.", "The hull is built from a list of measured and predicted phases of these elements, in the same method. Most of those were relaxed by a learned potential and then loosely by DFT, which in a few left the potential's cell as it was.", "In our tests the cohesive energies of 22 transition metals missed by 0.4 eV per atom on average, and a compound carries its elements' errors in proportion.", "The states at the Fermi level are averaged over about 0.1 eV.", "A label such as Mg1 counts that element's sites, in the structure's order.", "The formation energy is relative to hcp Mg, fcc Ag and fcc Au.", "Our list of phases has no other structure of this formula, so none was compared."], "structure": {"cell": {"a": 3.305, "c": 16.387}, "sites": [["Mg", "1a", 0, 0, 0], ["Mg", "2g", 0, 0, 0.2015], ["Mg", "2g", 0, 0, 0.4038], ["Ag", "2h", 0.5, 0.5, 0.1008], ["Ag", "2h", 0.5, 0.5, 0.3015], ["Au", "1d", 0.5, 0.5, 0.5]], "relaxed_in": "r²SCAN", "before_relaxation": {"source": "a calculated one from the Alexandria database", "space_group": "P4/mmm", "cell": {"a": 3.366, "c": 16.238}, "sites": [["Mg", "1a", 0, 0, 0], ["Mg", "2g", 0, 0, 0.2007], ["Mg", "2g", 0, 0, 0.4038], ["Ag", "2h", 0.5, 0.5, 0.1005], ["Ag", "2h", 0.5, 0.5, 0.3011], ["Au", "1d", 0.5, 0.5, 0.5]]}}, "values": {"formation_energy_eV_per_atom": -0.294, "energy_above_hull_meV_per_atom": 6, "cohesive_energy_eV_per_atom": 2.64, "band_gap_eV": 0.0, "states_at_fermi_level_per_eV_per_atom": 0.26, "unenhanced_sommerfeld_coefficient_mJ_per_K2_per_mol_of_atoms": 0.62, "density_g_per_cm3": 6.96, "volume_Å3_per_atom": 17.9, "magnetic_order": "none", "formation_energy_with_spin_orbit_eV_per_atom": -0.297, "band_gap_with_spin_orbit_eV": 0.0, "states_at_fermi_level_with_spin_orbit_per_eV_per_atom": 0.27, "dimensions_of_bonding": 3, "is_polar": false, "nearest_neighbours_Å": {"Mg–Au": 2.82, "Mg–Ag": 2.86}, "neighbours": {"Mg1": "8 Ag at 2.86 Å and 6 Mg (2 at 3.30 and 4 at 3.31 Å)", "Mg2": "8 Ag at 2.86 Å and 6 Mg (1 at 3.30, 4 at 3.31 and 1 at 3.32 Å)", "Mg3": "4 Au at 2.82 Å, 4 Ag at 2.88 Å and 6 Mg (1 at 3.15, 4 at 3.31 and 1 at 3.32 Å)", "Ag1": "8 Mg at 2.86 Å and 6 Ag (1 at 3.29, 1 at 3.30 and 4 at 3.31 Å)", "Ag2": "8 Mg (4 at 2.86 and 4 at 2.88 Å), 1 Au at 3.25 Å and 5 Ag (1 at 3.29 and 4 at 3.31 Å)", "Au": "8 Mg at 2.82 Å, 2 Ag at 3.25 Å and 4 Au at 3.31 Å"}, "lowest_mixture_of_other_formulas": [{"formula": "Mg3Ag2Au", "space_group": "P-3m1", "share_of_atoms": 0.6, "formation_energy_eV_per_atom": -0.359, "structure_is_from": "Alexandria"}, {"formula": "MgAg", "space_group": "Pm-3m", "share_of_atoms": 0.4, "formation_energy_eV_per_atom": -0.211, "structure_is_from": "the Materials Project"}], "energy_above_that_mixture_meV_per_atom": 6}, "notes_on_the_results": {"notes": ["The relaxed crystal is itself among the listed phases, one from Alexandria.", "No lower state came from starting with parallel spins."]}, "run_times": {"relaxation_and_ground_state": ["The learned potential PET-MAD, first guess at the structure, which DFT may not use (10 atoms): 14 s on 4 vCPUs (AMD EPYC).", "r²SCAN single point, 5 runs (10 atoms): from 12 s (50 k-points, spin-polarised) to 20 s (484 k-points) on 4 vCPUs (AMD EPYC), summing to 81 s.", "r²SCAN relaxation (10 atoms, 256 k-points, 4 steps): 8 s on 16 vCPUs (Intel Xeon).", "r²SCAN single point with band energies (10 atoms, 288 k-points, bands at 141 k-points): 11 s on 16 vCPUs (AMD EPYC).", "r²SCAN single point with density of states (10 atoms, 98 k-points, 784-point k-mesh for the density of states): 18 s on 4 vCPUs (AMD EPYC).", "r²SCAN+SOC single point with density of states (10 atoms, 98 k-points, 784-point k-mesh for the density of states): 18 s on 16 vCPUs (AMD EPYC).", "Together these used 17 vCPU-minutes."]}}